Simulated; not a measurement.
{"formula": "Y2CuSn", "space_group": "P2_1/m", "property": "orbital make-up of the electronic states", "method": {"name": "r²SCAN, with Löwdin's projections of the states", "program": "our DFT code", "known_error": "In our tests on 61 crystals, our DFT code and VASP agreed within 0.05 eV on a centre and 1 point on a share nine times in ten, but another choice of orbitals often changes a share by 10 to 60% of itself, and typically moves a centre by 0.1 eV, or by 0.3 for an early metal's d and 0.7 for a metal's p."}, "notes": ["Our DFT code projects the states on free atoms' orbitals, made orthogonal by Löwdin's method, and our own script averages over energy, so counts and shares are approximate.", "A shell's centre is the mean energy of the middle 80% of its filled states, over all its element's atoms, and its marks are the means around their 10% and 90% points. Its count includes its share of the bonds, so a formally empty shell has one too.", "Energies are from the Fermi level, and states are counted down to −12 eV, or −17 for Y 4d, Sn 5s and Sn 5p. A shell may have gaps between its marks, so its centre is a mean and needn't be a level. Weight in a distant band can pull a mark far out, and the centre too.", "Densities of states are of both spins, and are converged to about 5%, except beside narrow peaks and in dips. Those at the Fermi level are averaged over about 0.1 eV, so beside a steep edge they take in its tail.", "The rest of the states lies in shells that aren't named, such as most elements' outer s, or in no orbital, as between the atoms. Most metals' empty p shells aren't projected on, so their neighbours' counts and shares take in part of that weight.", "The d shell of Y is wide enough to take in part of the neighbours' states, so its weight in the filled states and at the Fermi level can be too high.", "These states are calculated without spin–orbit coupling, which would split Sn 5p.", "The remaining notes are on the crystal's structure and ground state.", "r²SCAN can give a metal moments that are too large, or that the real one lacks, and can choose the wrong order."], "values": {"filled_shells": {"Y 4d": {"electrons_per_atom": 2.0, "centre_eV": -1.79, "lower_mark_eV": -5.1, "upper_mark_eV": -0.3}, "Cu 3d": {"electrons_per_atom": 9.7, "centre_eV": -3.13, "lower_mark_eV": -3.5, "upper_mark_eV": -2.6}, "Sn 5s": {"electrons_per_atom": 1.4, "centre_eV": -7.69, "lower_mark_eV": -8.5, "upper_mark_eV": -4.4}, "Sn 5p": {"electrons_per_atom": 3.4, "centre_eV": -2.25, "lower_mark_eV": -4.3, "upper_mark_eV": -0.8}}, "states_at_the_fermi_level_per_eV_per_atom": 0.45, "mean_states_per_eV_per_atom_in_ranges_from_the_fermi_level": {"−1.5 to 0 eV": 0.7, "−0.3 to 0 eV": 0.44, "0 to 0.3 eV": 0.59, "0 to 1.5 eV": 0.73}, "shares_at_the_fermi_level_percent": {"Y 4d": 76, "Sn 5p": 7, "Cu 3d": 4, "the rest": 12}, "states_at_the_fermi_level_per_eV_per_atom_of_its_element": {"Y 4d": 0.69, "Cu 3d": 0.073, "Sn 5s": 0.009, "Sn 5p": 0.13}}, "structure": {"cell": {"a": 6.11, "b": 4.322, "c": 7.955, "beta": 109.47}, "sites": [["Y", "2e", 0.2028, 0.25, 0.4423], ["Y", "2e", 0.205, 0.25, 0.9065], ["Cu", "2e", 0.6421, 0.25, 0.2852], ["Sn", "2e", 0.652, 0.25, 0.7896]], "relaxed_in": "r²SCAN", "starting_structure": "a calculated one from the Alexandria database"}, "ground_state": {"method": "r²SCAN", "program": "our DFT code", "energy_above_hull_meV_per_atom": 75, "magnetic_order": "ferromagnetic"}, "notes_on_the_results": {"notes": ["Within 1.5 eV of the Fermi level the density of states, per eV and atom and averaged over about 0.1 eV, is highest (1.11) at −1.25 eV. It stays above half of that from −1.88 to −0.63 eV, which reaches beyond those 1.5 eV. Within 1.5 eV of the Fermi level it is lowest (0.44) at −0.15 eV."]}, "run_times": {"this_property": ["Our DFT code, r²SCAN single point with density of states (8 atoms, 240 k-points, 1,620-point k-mesh for the density of states, spin-polarised): 88 s on 16 vCPUs (Intel Xeon)."]}}